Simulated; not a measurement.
{"formula": "TiAu2Zn3", "space_group": "C2/m", "property": "magnetic ground state among collinear orders", "method": {"name": "r²SCAN", "program": "dft", "known_error": "On metals with no moment on V to Ni or in an f shell in our tests, it told rightly whether a magnet has a net moment or is an antiferromagnet in 4 of 7, gave moments to 7 of 18 that have no magnetic order, and made weak magnets' moments several times too large. Its competing phases and elements may have used any of our builds. Put on one zero, their energies agreed within 0.13 meV per atom in nine of ten, but about one magnetic run in fifty ended in another state."}, "notes": ["The moments are spins alone, and a site's is that within a sphere whose radius is about 0.4 of its atom's shortest bond.", "The values with spin–orbit coupling rest on a further run, with no atom moved and the spins started along c. All the others leave it out.", "r²SCAN can give a metal moments that are too large, or that the real one lacks, and can choose the wrong order."], "caution": "Some of these results are doubtful; see the notes after them.", "structure": {"cell": {"a": 13.247, "b": 4.256, "c": 8.371, "beta": 125.08}, "sites": [["Ti", "4i", 0.1096, 0, 0.0205], ["Au", "4i", 0.2083, 0, 0.7617], ["Au", "4i", 0.4317, 0, 0.7948], ["Zn", "4i", 0.0388, 0, 0.3789], ["Zn", "4i", 0.2768, 0, 0.4197], ["Zn", "4i", 0.3627, 0, 0.1657]], "relaxed_in": "r²SCAN", "starting_structure": "a calculated one from the Alexandria database"}, "values": {"magnetic_order": "antiferromagnetic", "kind_of_order_is_decided_in_this_method": true, "net_moment_μB_per_formula_unit": 0.0, "site_moments_μB": {"Ti": [0.77, -0.77]}, "with_spin_orbit": {"sizes_of_spin_moments_μB": {"Ti": 0.75}}, "without_it_on_the_same_k_points": {"sizes_of_spin_moments_μB": {"Ti": 0.77}}, "list_of_orders": [{"order": "the ground state's order (spins opposed in none of the Ti–Ti pairs at 2.72 Å, none at 4.26 Å, all at 4.47 Å, all at 6.96 Å, all at 7.40 Å and none at 7.44 Å)", "energy_meV_per_magnetic_atom": -15.7}, {"order": "spins opposed in none of the Ti–Ti pairs at 2.72 Å, all at 4.26 Å, half at 4.47 Å, half at 6.96 Å, half at 7.40 Å and none at 7.44 Å", "energy_meV_per_magnetic_atom": -14.6}, {"order": "spins opposed in none of the Ti–Ti pairs at 2.72 Å, all at 4.26 Å, half at 4.47 Å, half at 6.96 Å, half at 7.40 Å and all at 7.44 Å", "energy_meV_per_magnetic_atom": -13.1}, {"order": "spins opposed in none of the Ti–Ti pairs at 2.72 Å, none at 4.26 Å, all at 4.47 Å, 2/3 at 6.96 Å, none at 7.40 Å and all at 7.44 Å", "energy_meV_per_magnetic_atom": -6.2}, {"order": "parallel spins", "energy_meV_per_magnetic_atom": 0}, {"order": "spins opposed in all of the Ti–Ti pairs at 2.72 Å, none at 4.26 Å, none at 4.47 Å, 2/3 at 6.96 Å, all at 7.40 Å and all at 7.44 Å (0.3 μB on Ti)", "energy_meV_per_magnetic_atom": 102}]}, "ground_state": {"method": "r²SCAN", "program": "dft", "energy_above_hull_meV_per_atom": 37}, "notes_on_the_results": {"notes": ["By their coarse meshes of k-points, the list's energies can be several meV off.", "Spins are parallel out to 4.26 Å, and opposed in all of the Ti–Ti pairs at 4.47 Å and in none at 5.05 Å. The spins form alternating (010) layers, 2.1 Å apart.", "This is the lowest state found from 13 collinear starts. The list's distances and energies, per Ti, are from rougher runs with fewer k-points, on the structure relaxed from parallel spins. With the full k-points, and relaxed only where that promised a gain, this state lies 15.7 meV per Ti below parallel spins. Relaxing this order promised next to no gain, so its structure is the one to which the parallel start relaxed. The list leaves out further states, from −1.8 up."]}}